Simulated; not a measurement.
{"formula": "WMoTe2Se2", "space_group": "P3m1", "property": "refractive index and optical absorption", "method": {"name": "r²SCAN+rVV10 by independent particles, moved to HSE06's gap, without excitons, local fields, phonons or spin–orbit coupling", "program": "dft", "known_error": "In our tests on 54 crystals with direct gaps over 1.2 eV, it missed the refractive index measured below the gap by 3% on average, while Abbe numbers were about a quarter too high, and absorption near the edge was often only half the measured."}, "notes": ["Local fields would lower the index and the absorption most for light polarised perpendicular to its layers. In our tests on four layered semiconductors, that index less the one within the layers was 0.2 to 0.6 too high, so a large birefringence may be half the real one, and a small one many times too small or of the wrong sign. If p, d or f levels of W and Te form a band edge, spin–orbit coupling mixes them, which can brighten a weak or forbidden transition, though not one that parity forbids, and can shrink the spread between polarisations.", "The onsets share the error of HSE06's gap. In our tests on 150 semiconductors to which it gave 1 to 4 eV, HSE06 missed the measured gap by 0.3 eV on average, and was up to about 1 eV too narrow in ionic ones.", "The remaining notes are on the crystal's structure and ground state.", "Without spin–orbit coupling, a narrow gap in r²SCAN+rVV10 of a compound of Sb, Te, Hg or Tl can be too wide as well as too narrow."], "caution": "Some of these results are doubtful; see the notes after them.", "values": {"refractive_index_at_long_wavelengths": 3.71, "electronic_permittivity": 13.7, "refractive_index_at_589_nm": 4.67, "refractive_index_at_589_nm_by_polarisation": {"across c": 5.09, "along c": 3.75}, "birefringence_at_long_wavelengths": 0.765, "birefringence_at_589_nm": 1.336, "abbe_number": null, "onset_of_direct_absorption_at_1_per_μm_eV": 1.55, "onset_above_band_gap_eV": 0.56, "onset_of_direct_absorption_at_10_per_μm_eV": 1.79, "direct_absorption_at_589_nm_per_μm": 21, "efficiency_of_an_ideal_solar_cell_0.5_μm_thick_by_direct_absorption_percent": 16.8}, "structure": {"cell": {"a": 3.419, "c": 13.681}, "sites": [["W", "1a", 0, 0, 0], ["Mo", "1b", "1/3", "2/3", 0.4687], ["Te", "1a", 0, 0, 0.6041], ["Te", "1b", "1/3", "2/3", 0.8643], ["Se", "1a", 0, 0, 0.3513], ["Se", "1b", "1/3", "2/3", 0.1178]], "relaxed_in": "r²SCAN+rVV10", "starting_structure": "a calculated one from the Alexandria database"}, "ground_state": {"method": "r²SCAN+rVV10", "program": "dft", "energy_above_hull_meV_per_atom": 52, "magnetic_order": "none"}, "notes_on_the_results": {"notes": ["Every transition is moved up by 0.31 eV, which makes the least direct gap 1.50 eV, as in HSE06. The band gap in HSE06 is 1.00 eV, and without phonons nothing is absorbed between the two.", "The transition across r²SCAN+rVV10's least direct gap, at K, is weak: its Kane energy 2|p|²/m is 0.33 eV, as a mean over polarisations (0.50 across c and 0.00 along c). The first transition at that point whose mean Kane energy is 1 eV or more lies 0.26 eV higher.", "Some polarisation reaches 1 per μm at 1.53 eV, and at 2.02 eV all of them do, a spread of 0.49 eV. By axis, it is first reached at 1.53 eV across c and 2.02 eV along c.", "Up to 9 eV, the mean ε₂, smoothed by 0.1 eV, has peaks of 16 at 3.0 eV, 16 at 4.1 eV and 15 at 5.1 eV.", "Light of 589 nm lies above the direct gap, so the index there is the real part of a complex one, which we haven't tested and which can change fast with the wavelength. The mean index rises by 0.0064 from 656 to 486 nm, for an Abbe number of 575.2, which doesn't count, since the crystal absorbs at or near those wavelengths.", "Sunlight (AM1.5G) offers 48.5 mA/cm² above the band gap of 1.00 eV, of which a film 500 nm thick on a mirror, with no reflection at its front, absorbs 26.4 by direct transitions. With only the radiative loss of a perfect absorber with that gap, a film's efficiency would be 16.8%. With so indirect a gap a real film also absorbs with a phonon's help, as silicon does, and could be far more efficient.", "Spin–orbit coupling, which is left out, narrows the least direct gap by 0.31 eV, and may move the onsets by as much. A solar cell's efficiency could be far from this one.", "The remaining notes are on the crystal's structure and ground state.", "Another structure of this formula, one from the Materials Project in space group P-3m1, lies 18 meV per atom below the crystal."]}, "run_times": {"this_property": ["HSE06 single point with band energies (6 atoms, 144 k-points, bands at 5 k-points): 37 s on 16 vCPUs (AMD EPYC).", "HSE06 single point (6 atoms, 144 k-points): 19 s on 16 vCPUs (AMD EPYC).", "r²SCAN+rVV10 single point with independent-particle optics (6 atoms, 300 k-points, 83 bands, k·p interpolation between the k-points): 40 s on 4 vCPUs (AMD EPYC).", "r²SCAN+rVV10 single point with independent-particle optics (6 atoms, 300 k-points, 1 k-point for the optics, 20 empty bands): 27 s on 4 vCPUs (AMD EPYC).", "Together these used 19 vCPU-minutes."]}}